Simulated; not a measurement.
{"formula": "CaTaO2N", "space_group": "Pmc2_1", "property": "an insulator's optical gap, which is its quasiparticle gap less the exciton's binding", "method": {"name": "G₀W₀ with the Bethe–Salpeter equation, starting from the crystal as relaxed in r²SCAN", "program": "dft", "as_run": ["Optical gap by G₀W₀ and the Bethe–Salpeter equation, in the DFT code, from r²SCAN's states on its structure from r²SCAN. Spin–orbit coupling, phonons and the ions' screening are left out."], "by_quantity": ["optical gap: G₀W₀ and the Bethe–Salpeter equation, for the lowest exciton, which may be dark or indirect; estimated for the indirect exciton, with the direct one at 2.74 eV"], "in_general": "The lowest singlet exciton's binding energy is taken off G₀W₀'s gap from r²SCAN, which copper can make 1 eV too low. Spin–orbit coupling, phonons and the ions' screening are left out. The result missed 45 measured optical gaps above 3 eV by 0.4 eV on average, against HSE06's 0.8. It was 0.3 eV too high in d⁰ and f⁰ oxides under 5 eV, probably partly because our basis is incomplete, and averaged 0.3 too low above 5 eV. The DFT code calculates the quasiparticle levels and solves the equation. Our own scripts extrapolate both in k-points and basis, subtract the binding from the gap, and use the Wannier–Mott formula for an exciton that is too wide.", "caveats": ["No parameter was fitted to measurement, but r²SCAN is G₀W₀'s usual start here because it came nearest to measured gaps in tests, which may have included this crystal.", "The real crystal has O and N mixed. This is an ordered model of it."]}, "notes": ["Optical gap by G₀W₀ and the Bethe–Salpeter equation, in the DFT code, from r²SCAN's states on its structure from r²SCAN. Spin–orbit coupling, phonons and the ions' screening are left out."], "structure": {"cell": {"a": 7.788, "b": 5.559, "c": 5.667}, "sites": [["Ca", "2a", 0, 0.2352, 0], ["Ca", "2b", 0.5, 0.2565, 0.0825], ["Ta", "4c", 0.2543, 0.2645, 0.5469], ["O", "2a", 0, 0.329, 0.5475], ["O", "2b", 0.5, 0.1531, 0.5026], ["O", "4c", 0.2034, 0.0378, 0.2348], ["N", "4c", 0.2953, 0.4643, 0.8154]], "relaxed_in": "r²SCAN", "starting_structure": "a calculated one from the Materials Project"}, "values": {"optical_gap_by_G₀W₀_and_the_Bethe–Salpeter_equation_in_eV": "2.68 (estimated for the indirect exciton, with the direct one at 2.74 eV)", "energy_of_the_lowest_direct_exciton_by_G₀W₀_and_the_Bethe–Salpeter_equation_in_eV": 2.74, "excess_of_the_least_direct_gap_over_the_band_gap_by_G₀W₀_before_the_exciton_in_eV": 0.06, "binding_energy_of_the_exciton_that_the_optical_gap_counts_in_eV": 0.24, "band_gap_by_G₀W₀_before_the_exciton_in_eV": 2.92, "is_found_to_have_a_dark_or_weak_lowest_exciton_with_no_bright_line_within_0.4_eV_(counted_as_no_if_its_brightness_isn't_calculated)": false}, "notes_on_the_results": {"notes": ["Band gap by G₀W₀: 2.92 eV, indirect, from the zone-boundary point k = (0.5, 0, 0) to Γ. The least direct gap is 2.98 eV, at Γ. Here k is in the reciprocal axes of the conventional cell.", "On r²SCAN's bands, all moved by one shift, the equation binds the lowest singlet exciton by 0.25 eV below the least direct gap, with an electronic permittivity of 5.67 in the random-phase approximation, after numerical corrections to the 0.28 and 0.25 eV that meshes of 72 and 140 k-points give. On G₀W₀'s own levels, by a run on a coarse mesh, that becomes 0.24 eV.", "The lowest singlet is dark, with an oscillator strength of only about 0.006 per nm³. It sets the optical gap all the same, since it can still absorb a little, by itself or with a phonon. The first bright line lies about 131 meV above it.", "Optical gap: 2.68 eV, with a numerical error of about 0.06 eV. That is an estimate of the indirect exciton's energy. Only the direct exciton is calculated, which lies at 2.74 eV, and the indirect one is taken to be bound as strongly. Light makes an indirect exciton only with a phonon, so absorption begins weakly.", "Spin–orbit coupling narrows r²SCAN's gap by 0.05 eV, which isn't included."], "on_the_method": {"caveats": ["Optical gap: 2.68 eV, with a numerical error of about 0.06 eV. That is an estimate of the indirect exciton's energy."], "uncertainty_of_the_calculation": {"optical gap": "0.06 eV"}}}, "run_times": {"this_calculation": ["G₀W₀@r²SCAN quasiparticle energies with their ground state, 4 runs (20 atoms): from 12 s (2 k-points, 637 bands, 100 eV screening cutoff) to 37 s (8 k-points, 637 bands, 100 eV screening cutoff) on 4 vCPUs (AMD EPYC), summing to 1.8 min.", "G₀W₀@r²SCAN quasiparticle energies with their ground state, 2 runs (20 atoms): 59 s (32 k-points, 637 bands, 100 eV screening cutoff) and 62 s (2 k-points, 2,444 bands, 260 eV screening cutoff) on 16 vCPUs.", "r²SCAN single point with band energies, 2 runs (20 atoms, 36 k-points): 10 s (bands at 2 k-points) and 11 s (bands at 5 k-points) on 4 vCPUs (AMD EPYC).", "r²SCAN single point with band energies, 2 runs (20 atoms, 150 k-points): 21 s (bands at 20 k-points) and 42 s (bands at 53 k-points) on 16 vCPUs (Intel Xeon).", "r²SCAN DFPT permittivity and Born charges with their ground state (20 atoms, 96 k-points, 384-point k-mesh for the field's response in a reduced basis): 5.8 min on 16 vCPUs (AMD EPYC).", "BSE@r²SCAN singlet and triplet excitons with their ground state and RPA screening, 4 runs (20 atoms, 9 valence and 5 conduction bands, 197 empty bands in the screening, 50 eV screening cutoff): from 47 s (24 k-points) to 7.5 min (140 k-points) on 16 vCPUs (AMD EPYC), summing to 14 min.", "BSE@r²SCAN singlet and triplet excitons with their ground state and RPA screening (20 atoms, 24 k-points, 36 valence and 37 conduction bands, 643 empty bands in the screening, 110 eV screening cutoff): 1.8 min on 32 vCPUs (AMD EPYC).", "BSE@G₀W₀@r²SCAN singlet exciton with its quasiparticle energies and ground state (20 atoms, 72 k-points, 9 valence and 5 conduction bands, 557 empty bands in the screening, 100 eV screening cutoff): 37 min on 16 vCPUs (AMD EPYC).", "r²SCAN+SOC single point with band energies (20 atoms, 36 k-points, with a search for the band edges over many further k-points): 21 s on 16 vCPUs (AMD EPYC).", "Together these used 17 vCPU-hours."]}}